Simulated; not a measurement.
{"formula": "InGa3N4", "space_group": "Cm", "property": "Raman spectrum", "method": {"name": "harmonic modes at Γ, from force constants, Born charges and Raman tensors by perturbation theory in r²SCAN, with Placzek's formula for a powder's areas at 532 nm and 300 K, off resonance", "program": "The DFT code, with our own scripts for the modes, their symmetries and their areas", "known_error": "In our tests on 40 insulators, half of 110 measured Raman lines were met within 1.4%, and nine in ten within 7%; the line of largest area was the one that is measured strongest in 8 of 10 crystals (whose spectra we took from memory), and no efficiency was set against a measured one."}, "notes": ["Strongest means of largest area. Widths aren't calculated, and a narrow line may stand taller.", "Only a few kinds of bond are examined in naming a mode's motion, so it may also stretch others.", "The remaining notes are on the crystal's structure and ground state.", "The gap in r²SCAN is typically 20 to 30% too narrow, by our tests."], "caution": "Some of these results are doubtful; see the notes after them.", "values": {"lines_allowed_by_symmetry": 21, "strongest_line_cm-1": 683, "strongest_line_percent_of_area": 18, "strongest_line_efficiency_1e-9_per_cm_per_sr": 100, "total_efficiency_1e-9_per_cm_per_sr": 550, "lines": [{"frequency_cm-1": 109, "symmetry": "A″", "area_percent_of_strongest": 22, "kinetic_energy_and_motion": "In 55%, Ga 35%"}, {"frequency_cm-1": 120, "symmetry": "A′", "area_percent_of_strongest": 15, "kinetic_energy_and_motion": "Ga 53%, In 37%"}, {"frequency_cm-1": 136, "symmetry": "A′", "area_percent_of_strongest": 11, "kinetic_energy_and_motion": "Ga 51%, In 41%"}, {"frequency_cm-1": 155, "symmetry": "A″", "area_percent_of_strongest": 8, "kinetic_energy_and_motion": "Ga 85%"}, {"frequency_cm-1": 167, "symmetry": "A′", "area_percent_of_strongest": 6, "kinetic_energy_and_motion": "Ga 88%"}, {"frequency_cm-1": 170, "symmetry": "A″", "area_percent_of_strongest": "<1", "kinetic_energy_and_motion": "Ga 92%"}, {"frequency_cm-1": 302, "symmetry": "A′", "area_percent_of_strongest": 9, "kinetic_energy_and_motion": "Ga 76%, In 22%"}, {"frequency_cm-1": 306, "symmetry": "A′", "area_percent_of_strongest": 4, "kinetic_energy_and_motion": "Ga 83%, In 16%"}, {"frequency_cm-1": 316, "symmetry": "A′", "area_percent_of_strongest": 56, "kinetic_energy_and_motion": "Ga 88%"}, {"frequency_cm-1": 490, "symmetry": "A′", "area_percent_of_strongest": 46, "kinetic_energy_and_motion": "N 85%; stretches Ga–N"}, {"frequency_cm-1": 497, "symmetry": "A″", "area_percent_of_strongest": 42, "kinetic_energy_and_motion": "N 87%; stretches Ga–N"}, {"frequency_cm-1": 502, "symmetry": "A′", "area_percent_of_strongest": 52, "kinetic_energy_and_motion": "N 85%; stretches Ga–N"}, {"frequency_cm-1": 538, "symmetry": "A″", "area_percent_of_strongest": 19, "kinetic_energy_and_motion": "N 89%; stretches Ga–N"}, {"frequency_cm-1": 548, "symmetry": "A″", "area_percent_of_strongest": 39, "kinetic_energy_and_motion": "N 90%; stretches Ga–N"}, {"frequency_cm-1": 561, "symmetry": "A′", "area_percent_of_strongest": 34, "kinetic_energy_and_motion": "N 89%"}, {"frequency_cm-1": 567, "symmetry": "A′", "area_percent_of_strongest": 25, "kinetic_energy_and_motion": "N 93%; stretches Ga–N"}, {"frequency_cm-1": 582, "symmetry": "A′", "area_percent_of_strongest": 11, "kinetic_energy_and_motion": "N 92%; stretches Ga–N"}, {"frequency_cm-1": 583, "symmetry": "A″", "area_percent_of_strongest": 10, "kinetic_energy_and_motion": "N 93%"}, {"frequency_cm-1": 642, "symmetry": "A′", "area_percent_of_strongest": 8, "kinetic_energy_and_motion": "N 98%; stretches Ga–N"}, {"frequency_cm-1": 676, "symmetry": "A′", "area_percent_of_strongest": 32, "kinetic_energy_and_motion": "N 98%; stretches Ga–N"}, {"frequency_cm-1": 683, "symmetry": "A′", "area_percent_of_strongest": 100, "kinetic_energy_and_motion": "N 99%"}], "optical_modes_by_where_symmetry_allows_them": {"Raman and infrared": "14A′ + 7A″"}, "mean_electronic_permittivity": 6.02}, "structure": {"cell": {"a": 12.063, "b": 3.266, "c": 5.681, "beta": 117.8}, "sites": [["In", "2a", 0, 0, 0], ["Ga", "2a", 0.2459, 0, 0.5812], ["Ga", "2a", 0.4981, 0, 0.5038], ["Ga", "2a", 0.7542, 0, 0.0913], ["N", "2a", 0.1994, 0, 0.1997], ["N", "2a", 0.4265, 0, 0.7427], ["N", "2a", 0.6864, 0, 0.6925], ["N", "2a", 0.9374, 0, 0.2919]], "relaxed_in": "r²SCAN", "starting_structure": "an ordered model of a disordered alloy, made by putting other elements into a structure from the Materials Project or the Crystallography Open Database and relaxing it with the learned potential PET-OMat"}, "ground_state": {"method": "r²SCAN", "program": "dft", "energy_above_hull_meV_per_atom": 55, "magnetic_order": "none"}, "notes_on_the_results": {"notes": ["In the vibration at 683 cm⁻¹, with the largest move of an atom taken as 0.1 Å, the first-order changes of length include −0.01 to +0.09 Å for Ga–N (1.92 to 2.02 Å long, and changing most at 1.92) and −0.07 to −0.04 Å for In–N (2.09 to 2.13 Å long, and changing most at 2.12).", "With a least direct gap of only 1.39 eV in r²SCAN, the Raman strengths are rough, and in our test a gap of 1.2 eV gave ZnO the wrong strongest line. They grow fast as a gap narrows, so any error in the gap shows in them, and a laser of 2.33 eV that is near the real gap, or above it, gives other strengths, by resonance.", "Polar modes are given at their transverse frequencies, with only the Raman area that is scattered within about 15 cm⁻¹ of those. Their longitudinal and oblique waves scatter at other frequencies, up to 715 cm⁻¹, and are left out of the lines, the total and the shares.", "A separate calculation of its harmonic spectrum, by frozen waves, found no imaginary mode at its own wavevectors."]}, "run_times": {"this_property": ["r²SCAN DFPT Γ-point phonons, permittivity and Born charges with their ground state (8 atoms, 240 k-points, 1,080-point k-mesh for the density and further k-points of its own for the field's response): 61 s on 16 vCPUs (AMD EPYC).", "r²SCAN DFPT Raman tensors and χ⁽²⁾ with their ground state (8 atoms, 196 k-points, 2,560-point k-mesh for the density and further k-points of its own for the field's response): 12 min on 16 vCPUs (Intel Xeon).", "Together these used 3.6 vCPU-hours."]}}